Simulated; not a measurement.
{"formula": "NbVO5", "space_group": "Pnma", "property": "vacancy", "of": {"defect": "V vacancy", "charge": 0}, "method": {"name": "r²SCAN supercell, relaxed in a fixed cell", "program": "dft", "known_error": "In 25 pure metals the vacancy's energy was 0.3 eV from the measured one on average and up to 1.1 eV off, and five vacancies other than O's in compounds with a gap were 0.2 to 1.1 eV too low; no alloy or metallic compound was checked, and of magnetic compounds only two oxides, whose O vacancies were 0.3 and 0.9 eV too high."}, "notes": ["Those differ slightly, which adds to the error of any difference between the runs, and can by itself fail a check.", "It is in a supercell of 112 atoms that repeats every 13.1 Å.", "In the compound the chemical potential of V is at most its element's, and wherever it is lower, the vacancy costs less by as much.", "Only the neutral defect was calculated, though in a crystal with a gap a charged one may cost less.", "The remaining notes are on the crystal's structure and ground state.", "In our tests on thirteen oxides of pentavalent V, the gap in r²SCAN was from 13% narrower than the measured one to 30% wider, and more often wider."], "structure": {"cell": {"a": 11.901, "b": 5.557, "c": 6.983}, "sites": [["Nb", "4c", 0.0588, 0.25, 0.1564], ["V", "4c", 0.346, 0.25, 0.9704], ["O", "4a", 0, 0, 0], ["O", "4c", 0.2045, 0.25, 0.0285], ["O", "4c", 0.4235, 0.25, 0.1773], ["O", "8d", 0.1237, 0.5012, 0.3425]], "relaxed_in": "r²SCAN", "starting_structure": "a calculated one from the Materials Cloud three-dimensional crystals database, as copied in the data set Massive Atomic Diversity"}, "values": {"formation_energy_with_its_atom_put_in_its_element_eV": 11.81, "the_same_with_no_atom_moved_eV": 17.51, "element_as": "bcc V (space group Im-3m)", "change_of_net_moment_muB": 1.0}, "ground_state": {"method": "r²SCAN", "program": "dft", "energy_above_hull_meV_per_atom": 0, "magnetic_order": "none"}, "notes_on_the_results": {"notes": ["Relaxing moves the nearest atoms: 4 O by up to 0.40 Å inwards. That counts only the distance from the site, and the whole move is up to 2.21 Å. The distances that shorten by 0.4 Å or more, to under 3.6 Å, are 1 O–O from 2.76 to 1.29 Å, 1 O–O from 2.77 to 1.40 Å, 1 Nb–O from 4.34 to 3.05 Å, 1 Nb–O from 4.43 to 3.26 Å, 1 O–V from 5.47 to 3.44 Å, 1 O–O from 2.77 to 2.22 Å and 4 more, which may include new bonds.", "The crystal's gap in r²SCAN is 2.34 eV, and the vacancy leaves 1.0 electrons in it, about 0.5 eV above the valence band.", "The vacancy is set against the supercell relaxed without it, which lies 0.02 eV under the undistorted crystal. A learned potential (PET-OMat) finds the crystal itself ready to distort, as DFT does, so DFT started from the undistorted crystal. There was no general search for other minima, and one may be lower. Six further starting structures for DFT had a new bond or two between the vacancy's anions. One of those gave the lowest form. Its lead over the other forms may include the crystal's own gain. Also relaxed: the same site from a starting structure with bonded anions, 0.03 eV higher (its largest move is O's 3.11 Å, its shortest new contact is O–O at 1.31 Å and its highest filled level lies about 0.7 eV above the valence band); the same site from the undistorted crystal, 0.81 eV higher (its largest move is O's 0.81 Å and its shortest new contact is O–O at 1.19 Å); the same site from a starting structure with bonded anions, 1.27 eV higher (its largest move is O's 2.07 Å and its shortest new contact is O–O at 1.18 Å); the same site from a starting structure with bonded anions, 1.59 eV higher; the same site from a starting structure with bonded anions, 1.98 eV higher."]}, "run_times": {"this_property": ["The learned potential PET-OMat, relaxations of a supercell with a vacancy (111 atoms, 1 defect position): 8.7 min on 16 vCPUs (AMD EPYC).", "r²SCAN relaxation in a fixed cell, 15 runs (4 k-points): from 75 s (112 atoms, 8 steps) to 5.9 min (111 atoms, spin-polarised, 14 steps) on 16 vCPUs (AMD EPYC), summing to 43 min.", "r²SCAN single point, 18 runs: from 45 s (112 atoms, 2×2×2 k-mesh) to 3.5 min (111 atoms, 4 k-points, spin-polarised) on 16 vCPUs (AMD EPYC), summing to 23 min.", "r²SCAN single point, 2 runs (28 atoms): 12 s (16 k-points) and 22 s (32 k-points) on 4 vCPUs (Intel Xeon).", "r²SCAN single point, 2 runs (111 atoms, 4 k-points, spin-polarised): 13 to 16 min each on 16 vCPUs (AMD EPYC).", "Together these used 28 vCPU-hours.", "Its runs, timed or not, include those on the perfect crystal, but not any shared ones behind its element's energy."]}}